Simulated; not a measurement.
{"material": "amorphous SiO₂/largely crystalline HfO₂ with an oxide layer of 50% Hg and 50% Mo", "family": "dipole layers between amorphous silica and largely crystalline hafnia", "design": {"dopant": "Mo", "codopant": "Hg", "share": 50}, "added_cations_1e14_per_cm2": {"Hg": 3.63, "Mo": 3.63}, "method": "Learned potentials made this structure. NEP89 quenched the two films, and PET-MAD relaxed them, and then, with every mass set to 25 u, melted the middle of the stack at 5000 K, held it at 3200 K for 4.5 ps, cooled it to 1400 K in 9 ps and then to 100 K, and relaxed it. r²SCAN at 500 eV (PAW, Γ point, dipole correction) then relaxed it for up to 12 steps, towards 0.12 eV/Å. Atoms tagged 0 stayed where the potentials put them, and those tagged 2 moved as one body. The undoped stacks' and crystalline oxides' values were calculated beforehand in the DFT code, with the same PAW files. A threshold shift is the vacuum step of a blank, which is the same stack with a layer of HfO₂, less this stack's.", "check_against_measurements": "This method missed its check: for six elements, differences between mean shifts were 0.32 V off, where 0.25 was allowed and predicting no change gives 0.44. That supports a large change's direction, and not its size. The other quantities are unchecked. No measured shift was compared for Hg. No measured shift was compared for Mo.", "limits": "There is no silicon channel, gate metal or fixed charge, and the layer was put at the interface by hand. The potentials have no explicit long-range electrostatics. PET-MAD's energies favour large dipoles more than r²SCAN's do, so it probably exaggerates differences between layers. The slab's free faces can set its gap. The melt's height is fixed by an assumed volume for each oxide, which the added thickness mostly repeats.", "note": "This is one small glass. Its step scatters from glass to glass by 0.6 to 1.2 V, depending on the layer, so only the mean of many is a prediction. A state's shares are as the DFT code divides it among the atoms, and another division would give other shares.", "zero_of_the_shifts": "The blank only adds HfO₂ to HfO₂, which should shift nothing, yet its vacuum step lies 0.26 ± 0.05 V from that of the stack with no layer, for an unknown cause. So the zero of these shifts is unsure by about that much, and those from the blank were mostly more negative than the measured ones.", "threshold_shift_of_all_cells_V": {"mean": -0.669, "standard_error": 0.073, "cells": 98, "mean_from_the_stack_with_no_layer": -0.416}, "r2SCAN": {"vacuum_step_hafnia_less_silica_eV": -0.38, "slab_gap_eV": 1.759, "highest_filled_state_shares": {"O": 0.95, "Si": 0.0, "Hf": 0.05, "Mo": 0.0, "Hg": 0.0}, "lowest_empty_state_shares": {"O": 0.39, "Si": 0.01, "Hf": 0.02, "Mo": 0.31, "Hg": 0.27}, "threshold_shift_V": -1.169, "largest_force_left_eV_per_angstrom": 0.639, "dopants": {"Hg": {"effective_coordination_number": 2.09, "oxygen_bond_angstrom": 2.021, "share_of_its_oxygens_on_Si": 0.38, "share_of_its_oxygens_on_Hf": 0.62}, "Mo": {"effective_coordination_number": 3.83, "oxygen_bond_angstrom": 1.773, "share_of_its_oxygens_on_Si": 0.19, "share_of_its_oxygens_on_Hf": 0.44}}, "Si_O_Si_bridges": 45, "oxygens_on_one_Si": 6, "O_O_bonds": 0}, "structure_from_the_learned_potentials": {"cell_angstrom": [10.5, 10.5, 30.0], "elements": "O O Si O O O O O O O Si O O O Si Si O O Si Si O O Si Si O O Si O Si Si O Si Si Si Si Si O Si Si O Si O Si O O O O O Si O O O O O O Si O O O O O O O Si O O Si O O O O O Hf O O Hf O O O O O Hf Hf Hf O Hf O O O O Hf O O O Hf O O Hf Hf O O O O O O O Hf O O O Hf Hf Hf O O O O O O O O Hf O O O Hf Hf Hf O Hf O Hf O O Hf O O O O Hf Hf Hf O O Mo Hg O O O O Hg O Mo O O O O Hg O Hg O O O O Mo Mo O O", "tags": "010111010010110100001001011111000111000000000101000011110111110111111000211212212211112222212211112211211212211121122121221121121222211211221221111111111111111111111111", "positions_angstrom": [[8.918, 8.432, 8.284], [3.346, 0.338, 12.077], [9.775, 1.052, 7.051], [8.043, 10.288, 9.982], [9.955, 8.456, 10.608], [5.673, 0.603, 10.945], [4.837, 8.443, 7.882], [9.733, 6.802, 12.658], [6.283, 1.078, 8.498], [0.777, 1.049, 6.463], [6.505, 7.916, 12.029], [5.702, 6.305, 5.454], [0.863, 0.511, 11.012], [4.89, 6.609, 9.865], [7.134, 6.383, 6.326], [10.433, 10.477, 14.077], [3.78, 4.45, 5.199], [2.109, 9.531, 5.338], [1.842, 8.138, 6.18], [5.511, 2.351, 7.852], [7.246, 8.339, 13.392], [2.535, 3.349, 7.153], [4.111, 5.93, 5.85], [7.837, 3.878, 10.263], [6.579, 3.515, 7.63], [1.215, 0.821, 13.566], [0.508, 1.465, 9.753], [3.978, 5.0, 11.722], [10.471, 8.193, 12.123], [8.568, 8.766, 9.842], [4.159, 5.885, 7.474], [8.142, 3.76, 7.352], [2.794, 3.078, 8.722], [1.919, 1.079, 12.144], [1.369, 3.752, 10.921], [9.865, 5.256, 12.238], [8.94, 2.442, 6.751], [2.239, 0.499, 6.036], [9.228, 8.556, 6.694], [8.087, 7.658, 5.924], [5.133, 6.892, 8.317], [8.111, 5.044, 6.327], [3.501, 2.99, 5.888], [4.367, 2.756, 8.921], [4.866, 2.257, 6.378], [0.079, 2.907, 10.371], [2.849, 6.98, 5.531], [6.321, 4.456, 10.322], [3.508, 9.333, 8.212], [3.264, 0.193, 7.318], [6.653, 6.576, 7.868], [2.259, 8.384, 7.749], [7.392, 7.965, 10.634], [1.564, 8.173, 12.261], [2.096, 2.708, 11.944], [4.434, 10.084, 11.149], [0.204, 7.961, 6.236], [2.29, 4.242, 9.682], [7.665, 2.284, 10.492], [6.138, 6.342, 12.158], [5.099, 8.76, 11.809], [9.184, 1.012, 14.324], [8.663, 4.085, 8.863], [6.928, 0.935, 9.995], [3.631, 9.715, 9.771], [8.623, 4.659, 11.439], [5.323, 5.516, 11.022], [1.954, 1.741, 9.081], [10.18, 4.286, 13.504], [9.102, 10.183, 6.442], [2.8, 1.732, 5.106], [9.939, 0.973, 8.67], [10.198, 8.101, 24.468], [5.01, 8.123, 21.029], [7.891, 2.661, 20.323], [6.698, 2.853, 24.47], [4.446, 7.23, 14.601], [1.451, 4.146, 24.842], [3.198, 1.378, 23.08], [1.66, 1.029, 17.241], [10.196, 9.352, 22.884], [3.198, 2.852, 24.468], [4.658, 1.46, 19.45], [10.195, 9.563, 20.668], [4.96, 2.708, 17.931], [5.901, 4.248, 17.211], [8.448, 1.707, 24.894], [3.198, 6.629, 23.082], [6.699, 6.628, 23.082], [8.446, 9.396, 24.842], [8.448, 5.516, 23.369], [2.398, 6.602, 16.731], [10.199, 6.63, 23.078], [1.447, 1.705, 24.892], [9.181, 4.625, 17.381], [6.571, 8.116, 19.097], [7.604, 3.105, 17.399], [10.072, 6.325, 20.742], [3.198, 8.102, 24.469], [4.948, 1.706, 24.894], [6.532, 0.426, 19.21], [9.823, 0.224, 19.1], [10.197, 1.379, 23.082], [1.452, 5.288, 21.221], [5.058, 6.395, 17.245], [4.949, 6.956, 24.894], [5.072, 6.766, 19.498], [6.697, 9.351, 22.886], [10.197, 4.103, 22.888], [3.266, 5.388, 19.128], [6.623, 9.428, 20.691], [8.308, 1.457, 18.855], [6.699, 8.101, 24.469], [1.497, 10.39, 21.249], [1.076, 7.842, 20.429], [4.944, 4.147, 24.843], [8.444, 4.148, 24.844], [8.386, 5.364, 21.26], [6.698, 1.379, 23.082], [4.912, 0.115, 21.221], [8.45, 6.955, 24.894], [4.948, 0.266, 23.369], [8.375, 10.45, 21.269], [4.956, 5.476, 21.213], [3.198, 4.102, 22.884], [3.265, 4.251, 20.781], [6.744, 4.103, 20.803], [1.447, 0.266, 23.367], [8.972, 7.96, 20.567], [4.948, 5.516, 23.37], [4.947, 9.396, 24.842], [8.446, 0.267, 23.369], [6.698, 4.101, 22.886], [0.777, 5.154, 11.435], [3.219, 9.3, 20.665], [1.446, 9.396, 24.84], [9.431, 3.343, 15.733], [10.33, 5.796, 18.803], [3.198, 9.35, 22.885], [10.198, 2.852, 24.47], [1.798, 6.832, 18.671], [1.447, 5.516, 23.37], [1.447, 6.956, 24.894], [6.775, 2.47, 14.897], [0.864, 4.559, 14.939], [2.855, 6.659, 12.071], [1.586, 3.224, 15.655], [6.388, 5.075, 19.028], [2.813, 2.466, 20.024], [9.795, 2.945, 18.363], [7.427, 7.031, 14.958], [0.005, 5.588, 16.15], [1.681, 9.882, 16.769], [3.419, 7.897, 19.137], [8.05, 0.662, 16.816], [4.567, 4.505, 15.605], [3.403, 10.482, 19.112], [1.063, 2.468, 19.112], [5.048, 2.977, 20.791], [7.346, 8.781, 17.128], [9.897, 9.39, 13.04], [3.206, 9.486, 16.141], [7.601, 5.506, 16.399], [2.23, 5.526, 14.395], [3.911, 6.173, 15.825], [8.241, 1.981, 15.592], [1.086, 8.654, 17.96], [0.347, 9.74, 15.446]]}, "structure_after_r2SCAN": {"cell_angstrom": [10.5, 10.5, 30.0], "elements": "O O Si O O O O O O O Si O O O Si Si O O Si Si O O Si Si O O Si O Si Si O Si Si Si Si Si O Si Si O Si O Si O O O O O Si O O O O O O Si O O O O O O O Si O O Si O O O O O Hf O O Hf O O O O O Hf Hf Hf O Hf O O O O Hf O O O Hf O O Hf Hf O O O O O O O Hf O O O Hf Hf Hf O O O O O O O O Hf O O O Hf Hf Hf O Hf O Hf O O Hf O O O O Hf Hf Hf O O Mo Hg O O O O Hg O Mo O O O O Hg O Hg O O O O Mo Mo O O", "tags": "010111010010110100001001011111000111000000000101000011110111110111111000211212212211112222212211112211211212211121122121221121121222211211221221111111111111111111111111", "positions_angstrom": [[8.918, 8.432, 8.284], [3.31, 0.288, 12.117], [9.775, 1.052, 7.051], [8.015, 10.298, 9.973], [9.981, 8.548, 10.605], [5.641, 0.62, 10.949], [4.837, 8.443, 7.882], [9.671, 6.872, 12.585], [6.283, 1.078, 8.498], [0.777, 1.049, 6.463], [6.497, 7.916, 12.069], [5.702, 6.305, 5.454], [0.866, 0.495, 11.002], [4.899, 6.626, 9.87], [7.134, 6.383, 6.326], [10.363, 10.513, 14.135], [3.78, 4.45, 5.199], [2.109, 9.531, 5.338], [1.842, 8.138, 6.18], [5.511, 2.351, 7.852], [7.149, 8.281, 13.508], [2.535, 3.349, 7.153], [4.111, 5.93, 5.85], [7.827, 3.89, 10.268], [6.579, 3.515, 7.63], [1.114, 0.858, 13.562], [0.513, 1.46, 9.752], [3.94, 5.061, 11.743], [10.429, 8.269, 12.141], [8.575, 8.789, 9.848], [4.159, 5.885, 7.474], [8.142, 3.76, 7.352], [2.794, 3.078, 8.722], [1.892, 1.054, 12.163], [1.365, 3.727, 10.957], [9.823, 5.304, 12.29], [8.94, 2.442, 6.751], [2.239, 0.499, 6.036], [9.228, 8.556, 6.694], [8.087, 7.658, 5.924], [5.133, 6.892, 8.317], [8.111, 5.044, 6.327], [3.501, 2.99, 5.888], [4.367, 2.756, 8.921], [4.866, 2.257, 6.378], [0.078, 2.895, 10.387], [2.849, 6.98, 5.531], [6.311, 4.477, 10.344], [3.508, 9.333, 8.212], [3.264, 0.193, 7.318], [6.653, 6.576, 7.868], [2.259, 8.384, 7.749], [7.438, 7.987, 10.715], [1.511, 8.213, 12.366], [2.11, 2.673, 11.948], [4.415, 10.084, 11.163], [0.204, 7.961, 6.236], [2.267, 4.229, 9.702], [7.64, 2.296, 10.5], [6.123, 6.346, 12.181], [5.11, 8.775, 11.828], [9.124, 1.026, 14.562], [8.663, 4.085, 8.863], [6.904, 0.946, 10.003], [3.629, 9.706, 9.778], [8.638, 4.653, 11.442], [5.303, 5.538, 11.037], [1.954, 1.74, 9.072], [9.962, 4.507, 13.698], [9.102, 10.183, 6.442], [2.8, 1.732, 5.106], [9.939, 0.973, 8.67], [9.758, 8.436, 24.823], [4.706, 8.417, 21.29], [7.472, 3.034, 20.53], [6.258, 3.188, 24.825], [4.141, 7.422, 14.883], [1.011, 4.481, 25.197], [2.758, 1.713, 23.436], [1.136, 1.167, 17.466], [9.756, 9.687, 23.239], [2.758, 3.187, 24.823], [4.315, 1.755, 19.87], [9.733, 9.886, 21.043], [4.704, 2.955, 18.323], [5.594, 4.486, 17.563], [8.008, 2.042, 25.249], [2.758, 6.964, 23.437], [6.259, 6.963, 23.437], [8.007, 9.731, 25.197], [8.008, 5.85, 23.724], [2.103, 6.898, 17.044], [9.759, 6.965, 23.433], [1.007, 2.04, 25.247], [8.917, 4.776, 17.63], [6.117, 8.403, 19.262], [7.28, 3.269, 17.549], [9.546, 6.653, 21.05], [2.758, 8.437, 24.824], [4.508, 2.041, 25.249], [6.175, 0.668, 19.559], [9.322, 0.454, 19.417], [9.758, 1.714, 23.437], [0.994, 5.672, 21.499], [4.723, 6.696, 17.56], [4.509, 7.291, 25.249], [4.593, 7.031, 19.791], [6.257, 9.686, 23.241], [9.757, 4.438, 23.243], [2.852, 5.653, 19.419], [6.369, 9.624, 21.078], [7.89, 1.779, 19.131], [6.26, 8.436, 24.824], [1.072, 10.653, 21.563], [0.367, 8.154, 20.585], [4.504, 4.481, 25.198], [8.005, 4.483, 25.199], [7.894, 5.697, 21.611], [6.258, 1.714, 23.437], [4.544, 0.416, 21.581], [8.01, 7.29, 25.249], [4.508, 0.6, 23.724], [7.954, 10.85, 21.641], [4.497, 5.798, 21.528], [2.758, 4.437, 23.239], [2.812, 4.572, 21.133], [6.306, 4.424, 21.156], [1.007, 0.601, 23.722], [8.301, 8.341, 21.024], [4.508, 5.851, 23.725], [4.507, 9.731, 25.197], [8.007, 0.602, 23.724], [6.258, 4.436, 23.241], [0.779, 5.082, 11.593], [2.885, 9.672, 21.042], [1.006, 9.731, 25.195], [9.154, 3.459, 15.893], [9.8, 6.03, 19.121], [2.758, 9.685, 23.24], [9.758, 3.187, 24.825], [1.326, 7.064, 18.979], [1.007, 5.851, 23.725], [1.007, 7.29, 25.249], [6.729, 2.479, 14.833], [0.674, 4.569, 15.13], [2.804, 6.698, 12.144], [1.382, 3.078, 15.477], [5.972, 5.374, 19.358], [2.433, 2.766, 20.37], [9.482, 3.09, 18.564], [7.189, 6.946, 15.013], [0.033, 5.405, 16.632], [1.413, 10.04, 16.991], [2.864, 8.143, 19.648], [7.703, 0.742, 17.008], [4.261, 4.721, 16.003], [3.043, 10.806, 19.466], [0.731, 2.658, 19.399], [4.616, 3.299, 21.182], [6.836, 9.517, 17.784], [9.807, 9.455, 13.066], [3.058, 9.778, 16.649], [7.35, 5.697, 16.612], [2.005, 5.624, 14.708], [3.594, 6.415, 16.146], [8.082, 2.04, 15.716], [0.693, 8.826, 18.114], [0.343, 9.742, 15.465]]}, "run_times": ["melt and quench of 2 cells with the learned potential PET-MAD, 64 runs (168 atoms): 3,523 to 6,731 s each on 4 vCPUs (AMD EPYC, Intel Xeon).", "r²SCAN relaxation, 121 runs (168 atoms): 166 to 1,417 s each on 16 vCPUs (AMD EPYC, Intel Xeon).", "HSE06 single point, 3 runs (168 atoms): 482 to 1,076 s each on 16 vCPUs (AMD EPYC, Intel Xeon)."]}